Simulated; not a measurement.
{"film": "amorphous In–Ga oxide (In:Ga = 3:1)", "defect": "one added H", "method": "Plane-wave PAW DFT in VASP 6.6.1, with the potentials In_d, Ga_d_GW, Zn, O and H, at 450 eV, in a periodic amorphous cell of about 72 metal atoms, made self-consistent at the one k-point (¼, ¼, ¼). Each run begins with a rough one in PBEsol, which in a charged cell gives a BRMIX warning, as it starts from neutral atoms. Every run is a single point at a structure that r²SCAN relaxed in our DFT code, in a cell that a learned potential had quenched. A defect's structure is a minimum from a search about one site. It needn't be the lowest there, nor its charge the stable one. The cell has one defect for about 100 O, and a uniform background cancels any charge. Its O are matched to the perfect film's by the least movement, which also names any vacant site, and a distance from the defect is from the nearest of that site and its H. r²SCAN and LAK are meta-GGAs, and HSE06 is a screened hybrid. A quadrupole coupling, as NMR sees it, is C_Q = eQV_zz/h, where V_zz is the largest principal value in size of the electric field gradient at the nucleus, with the atoms at rest and no spin. η is that tensor's asymmetry, from 0 to 1, and near 1 the sign of C_Q means little. Q is 2.85783 for ²H, −25.58 for ¹⁷O, 772 for ¹¹⁵In, 107 for ⁷¹Ga and 122 for ⁶⁷Zn, in mb (Pyykkö, Mol. Phys. 116, 1328, 2018), the last good to 8%. The cores are frozen, so their polarisation is left out. The atoms described are any H, any hydroxyl's O, the nearest metal to any H on metal and, where electrons are trapped, the nearby metal or pair of metals whose spheres gain most s electrons in r²SCAN. Beside an H, those must also match the metals that hold the electrons in our DFT code. If that leaves no O or no metal, the most changed one is added, which is that within 4 Å whose 1s level the defect moves most, up or down. In, Ga and Zn count as bonded to O within 2.65, 2.35 and 2.5 Å, and to H within 2.45, 2.2 and 2.25, and H to O within 1.3.", "film's_making": "The film is modelled by 8 cubic, periodic and stoichiometric cells of 180 atoms, with no surface and no hydrogen of their own. A learned potential cooled each from a melt, at 10 K/ps from 1,900 to 700 K, at no pressure. r²SCAN relaxed the cells to zero pressure, though a cube keeps a shear stress of about 1 GPa, and aged them: it put a vacancy (neutral, and +2) or a proton at each O, or a hydride beside each metal atom, relaxed, undid that and relaxed again, and kept any form that was over 0.04 eV lower with no O–O or metal–metal bond. A wider search can still find lower ones. A sputtered or ALD film isn't made so, and its structure may differ.", "known_errors": "Against PySCF's r²SCAN with all electrons in 11 small molecules, the gradients at In, Ga and Zn were on average 10 to 12% too small with the usual potentials, and 2 to 4% with semicore ones, which free the next s and p shells. With either they were about 4% too small at O, and 3% too large at H. In four cells of amorphous InGaZnO₄, semicore potentials raised In's by 10%, Ga's by 9% and Zn's by 4%. No value here is corrected for that. In five defects' cells with the usual potentials, a cutoff of 600 eV or four k-points moved an element's in r²SCAN by under 1% on average. No larger cell was tried, and no second code has repeated a film.", "lab_check": "Against seven measured couplings of Zn, Ga and O in crystalline oxides and hydroxides, r²SCAN's median miss was 20%, which misses our bar of 15%, LAK's 20% and HSE06's 18%. r²SCAN's were 20 to 26% too small at three Ga, 43% at the one Zn, and up to 17% too large at three O. With semicore potentials, which we tried afterwards, its median miss was 18%. We found none at In or H, or in a film.", "series": "Quadrupole couplings: added H atoms in amorphous In–Ga oxide (In:Ga = 3:1)", "cell": {"name": "cell 2, site 76", "atoms_with_no_defect": "In54 Ga18 O108", "side_Å": 13.36, "film's_density_g/cm³": 6.51}, "charge": "+1", "hydrogen_is": "a hydroxyl", "atoms_within_4_Å_of_the_defect_or_described_below,_by_their_numbers_in_this_cell,_xyz_in_Å": "H 180: 0.00 0.00 0.00; O 106: 0.29 -0.91 -0.36; O 171: -0.48 1.24 0.70; Ga 64: -0.30 -2.25 0.87; In 26: -1.24 -1.14 -1.83; Ga 55: -1.94 0.44 1.50; O 76: 0.32 -1.00 2.27; In 5: 1.47 0.73 1.91; O 172: 0.25 0.43 -2.53; O 163: -2.02 -1.35 0.97; In 35: 2.13 -0.29 -1.51; O 118: 2.81 -0.17 0.46; O 79: -0.91 -3.15 -0.85; In 24: -0.66 3.36 0.53; O 161: -2.85 0.08 -1.99; O 137: 1.40 2.85 1.44; O 108: 2.52 1.81 -1.73; O 120: -3.33 1.42 0.70; In 31: 0.72 2.44 -2.80; O 105: 2.21 -2.32 -2.02", "about_this_form": ["This form is a minimum in r²SCAN, but not in HSE06. Relaxing it in HSE06 in our DFT code led to another structure, with a move of 0.6 Å. All values here, HSE06's included, are at r²SCAN's structure."], "nuclei": [{"nucleus": "²H of atom 180", "is": "a hydroxyl's H", "neighbours_(and_how_many_O_each_metal_has)": "nearest O at 1.021 and 1.50 Å; its O has Ga at 1.92 Å (5 O), In at 2.14 Å (6 O), In at 2.25 Å (6 O)", "C_Q_MHz": {"r²SCAN": 0.141, "LAK": 0.135, "HSE06": 0.141}, "η": {"r²SCAN": 0.03, "LAK": 0.03, "HSE06": 0.03}}, {"nucleus": "¹⁷O of atom 106", "is": "a hydroxyl's O", "neighbours_(and_how_many_O_each_metal_has)": "Ga at 1.92 Å (5 O), In at 2.14 Å (6 O), In at 2.25 Å (6 O); H at 1.021 Å", "from_the_defect_Å": 1.02, "in_the_perfect_film": "Ga at 1.82 Å (5 O), In at 2.06 Å (7 O), In at 2.10 Å (6 O)", "moved_from_there_Å": 0.23, "in_the_perfect_film_in_r²SCAN": {"C_Q_MHz": 4.67, "η": 0.33}, "C_Q_MHz": {"r²SCAN": -3.79, "LAK": -4.14, "HSE06": -3.69}, "η": {"r²SCAN": 0.16, "LAK": 0.14, "HSE06": 0.17}}, {"nucleus": "⁷¹Ga of atom 64", "is": "the most changed metal within 4 Å", "neighbours": "O at 1.86, 1.92, 1.94, 1.98 and 2.04 Å; nearest metal In at 3.07 Å", "from_the_defect_Å": 2.44, "in_the_perfect_film": "O at 1.82, 1.87, 1.99, 2.00 and 2.06 Å; nearest metal In at 2.92 Å", "moved_from_there_Å": 0.1, "in_the_perfect_film_in_r²SCAN": {"C_Q_MHz": -17.5, "η": 0.5}, "C_Q_MHz": {"r²SCAN": 20.1, "LAK": 20.1, "HSE06": 20.7}, "η": {"r²SCAN": 0.82, "LAK": 0.84, "HSE06": 0.84}}], "other_atoms_within_4_Å": {"columns": "the atom (and its neighbours), its distance from the defect in Å, C_Q in MHz in the perfect film in r²SCAN, the same here in r²SCAN, LAK and HSE06, and η here in r²SCAN", "rows": ["O 171 (In2Ga) 1.50 3.97 3.21 2.99 3.39 0.48", "In 26 (6 O, was 7 O) 2.49 -296 -236 -234 -249 0.60", "Ga 55 (4 O) 2.49 13.6 7.9 7.9 8.1 0.97", "O 76 (InGa2) 2.50 4.77 5.14 4.75 5.36 0.29", "In 5 (6 O) 2.52 229 -197 -194 -206 0.88", "O 172 (In4) 2.58 -2.71 -2.61 -2.47 -2.74 0.59", "O 163 (InGa2, was In2Ga2) 2.62 3.83 4.70 4.30 4.93 0.58", "In 35 (6 O) 2.63 166 270 267 284 0.18", "O 118 (In3) 2.85 5.97 6.22 5.74 6.53 0.24", "O 79 (In2Ga2) 3.39 3.86 3.08 2.98 3.09 0.53", "In 24 (6 O) 3.47 -253 -155 -155 -164 0.43", "O 161 (In2Ga) 3.48 5.43 5.48 5.04 5.76 0.24", "O 137 (In4) 3.49 1.71 1.78 1.73 1.84 0.47", "O 108 (In4) 3.55 1.94 1.89 1.77 1.99 0.64", "O 120 (In3Ga) 3.69 2.87 2.84 2.67 2.99 0.58", "In 31 (5 O) 3.78 198 186 184 193 0.76", "O 105 (In2Ga) 3.79 5.55 5.64 5.19 5.92 0.17"]}, "run_times": ["r²SCAN ground state, with core levels and field gradients, in VASP, 2 runs (180 to 181 atoms): 739 to 802 s each on 16 vCPUs (AMD EPYC).", "LAK ground state, with core levels and field gradients, in VASP (181 atoms): 1,111 s on 16 vCPUs (AMD EPYC).", "HSE06 ground state, with core levels and field gradients, in VASP (181 atoms): 2,821 s on 16 vCPUs (Intel Xeon)."]}